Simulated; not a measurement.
{"formula": "Tl2Sr3Cl8", "space_group": "C2/m", "property": "electric field gradients and quadrupole couplings", "method": {"name": "r²SCAN+rVV10", "program": "dft", "known_error": "In our tests on 74 crystals, 83 quadrupole couplings of various elements lay typically 10% from the measured ones, and within 25% four times in five, though small ones can be far off."}, "notes": ["The gradients are for atoms at rest. Vzz is the tensor's principal value of largest size. A coupling is the size of eQVzz/h, for the isotope's tabulated quadrupole moment Q (Stone, IAEA, INDC(NDS)-0833, 2021). A site's number counts its element's sites in the structure's order.", "Spin–orbit coupling is left out, which can move the gradients at and beside Tl. In our tests it moved some heavy elements' by next to nothing, and Bi's in Bi₂Se₃ by over half.", "We haven't compared a gradient at Tl with measurement, so the known error doesn't cover it.", "The remaining notes are on the crystal's structure and ground state.", "Without spin–orbit coupling, the gap in r²SCAN+rVV10 of a halide of Tl or Pb is typically about 10% too narrow.", "With spin–orbit coupling a gap in r²SCAN+rVV10 is usually too narrow, so it needn't be nearer the real one than the gap without."], "caution": "Some of these results are doubtful; see the notes after them.", "values": {"sites": {"Tl": {"Vzz_1e21_V_per_m2": -2.65, "asymmetry": 0.68}, "Sr1": {"Vzz_1e21_V_per_m2": 3.04, "asymmetry": 0.94, "isotope": "87Sr", "quadrupole_coupling_size_MHz": 22.4, "highest_NQR_line_MHz": 3.46}, "Sr2": {"Vzz_1e21_V_per_m2": 2.14, "asymmetry": 0.47, "isotope": "87Sr", "quadrupole_coupling_size_MHz": 15.8, "highest_NQR_line_MHz": 2.58}, "Cl1": {"Vzz_1e21_V_per_m2": -1.79, "asymmetry": 0.3, "Vzz_axis": "at 87° to its shortest bond (to Sr)", "isotope": "35Cl", "quadrupole_coupling_size_MHz": 3.53, "highest_NQR_line_MHz": 1.79}, "Cl2": {"Vzz_1e21_V_per_m2": -2.59, "asymmetry": 0.42, "Vzz_axis": "at 76° to its shortest bond (to Sr)", "isotope": "35Cl", "quadrupole_coupling_size_MHz": 5.12, "highest_NQR_line_MHz": 2.63}, "Cl3": {"Vzz_1e21_V_per_m2": 1.08, "asymmetry": 0.97, "Vzz_axis": "at 61° to its shortest bond (to Sr)", "isotope": "35Cl", "quadrupole_coupling_size_MHz": 2.14, "highest_NQR_line_MHz": 1.23}}}, "structure": {"cell": {"a": 15.133, "b": 8.696, "c": 7.401, "beta": 110.43}, "sites": [["Tl", "4i", 0.2757, 0, 0.8445], ["Sr", "2a", 0, 0, 0], ["Sr", "4h", 0, 0.2592, 0.5], ["Cl", "4i", 0.1042, 0, 0.413], ["Cl", "4i", 0.3841, 0, 0.5529], ["Cl", "8j", 0.113, 0.2257, 0.9005]], "relaxed_in": "r²SCAN+rVV10", "starting_structure": "a calculated one from the Alexandria database"}, "ground_state": {"method": "r²SCAN+rVV10", "program": "dft", "energy_above_hull_meV_per_atom": 99, "magnetic_order": "none"}, "notes_on_the_results": {"notes": ["By Löwdin's projections, Cl1's p orbital along the axis of Vzz holds 1.85 electrons, and the two across it 1.82 each on average; Cl2's p orbital along the axis of Vzz holds 1.88 electrons, and the two across it 1.82 each on average; Cl3's p orbital along the axis of Vzz holds 1.81 electrons, and the two across it 1.84 each on average. These counts move charge from anions to cations, so they compare only between sites with like neighbours, and to about 0.03 electron. In our tests an imbalance of under 0.2 electron followed the gradient poorly.", "Where the asymmetry is near 1, Vzz's sign and axis say little."]}, "run_times": {"this_property": ["r²SCAN+rVV10 single point with electric field gradients (13 atoms, 100 k-points): 10 s on 16 vCPUs (Intel Xeon).", "r²SCAN+rVV10 single point (13 atoms, 100 k-points): 11 s on 16 vCPUs (Intel Xeon).", "Together these used 5.6 vCPU-minutes."]}}